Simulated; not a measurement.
{"title": "The residual resistivity of amorphous Ti60W15N25", "composition, at.%": {"Ti": 60.0, "W": 15.0, "N": 25.0}, "series": ["The residual resistivity of amorphous Ti–W–N with Ti:W about 4:1", "The residual resistivity of amorphous Ti–W–N with about 25 at.% N"], "method": "The Kubo–Greenwood formula, summed by our own script on the levels and velocities of plane-wave PAW DFT in VASP 6.6.1, in r²SCAN, PBEsol and LDA, all on structures that PBEsol relaxed at 520 eV on 2×2×2 k-points. Each method has one self-consistent run on each cell, on 8 other inequivalent k-points, at 400 eV, with a Gaussian smearing of 0.1 eV and the PBE PAW datasets N, Ti_pv and W. The runs have no spin, and no moments were tried. A periodic cell conducts perfectly by itself, so each one's conductivity, as a mean over directions, was summed with an added scattering rate η of 0.1 to 0.5 eV (a Lorentzian's half width), and fitted to 1/(ρ + aη) + cη. The result is the cells' mean ρ, and the extrapolation is our own. The atoms are at rest, so it leaves out phonons, as well as grain boundaries, surfaces, spin–orbit coupling and localisation beyond the cell.", "structures found by": "Three glasses of 140 atoms in a cube were quenched on the learned potential PET-MAD-XS, which has no spin, with every mass set to 40 u. Each random packing was held at 4200 K for 4 ps, cooled to 1260 K at a fixed volume, in 20 ps, and then further at zero pressure. The learned potential PET-MAD relaxed its atoms, and PBEsol then relaxed those and its volume. That is a far faster quench than any real one, and a deposited film may be less dense, differently ordered, partly crystalline or of several phases.", "our tests": "We haven't tested the size of the glass's cell, or the speed of its quench.", "lab check": "This method missed its lab check on glasses. r²SCAN (or PBEsol, for one with moments) was off by a factor of 1.5 on average, where our limit for passing is 1.35, against the measured resistivities of 14 amorphous alloys of transition metals with Si, Al or N. It was too low for 12 of them, and sevenfold too low for the richest in Si. It also put two of Ti with Si in the wrong order, among three pairs that differ only in composition. All were of two elements, only one had N, and none had Cu, Ru, Rh, Ir, B, C, O or two transition metals.", "results": {"r²SCAN": {"the residual resistivity, in µΩ·cm": 200, "the same from each cell alone, µΩ·cm": [208, 194, 199], "the same from η of 0.2 to 0.6 eV, µΩ·cm": 198, "states at the Fermi level, per eV and atom": 0.71}, "PBEsol": {"the residual resistivity, in µΩ·cm": 184, "the same from each cell alone, µΩ·cm": [189, 178, 183], "the same from η of 0.2 to 0.6 eV, µΩ·cm": 181, "states at the Fermi level, per eV and atom": 0.78}, "LDA": {"the residual resistivity, in µΩ·cm": 179, "the same from each cell alone, µΩ·cm": [185, 174, 179], "the same from η of 0.2 to 0.6 eV, µΩ·cm": 177, "states at the Fermi level, per eV and atom": 0.8}}, "the methods' range, as % of their mean": 11, "each element's rough share of the states at the Fermi level within the atoms' spheres, in r²SCAN, %": {"Ti": 80, "W": 18, "N": 2}, "the relaxed cells, in PBEsol": {"density, g/cm³": 7.43, "shortest and typical distance from an atom of the first element to the nearest of the second, Å": {"W–W": [2.48, 2.67], "W–N": [1.96, 2.17], "W–Ti": [2.42, 2.59], "N–N": [2.53, 2.88], "N–Ti": [1.92, 2.0], "Ti–Ti": [2.47, 2.7]}}, "the first cell": {"vectors, Å": [[12.335, 0.0, 0.0], [0.0, 12.335, 0.0], [0.0, 0.0, 12.335]], "atoms, Å": [["N", 8.76, 7.17, 7.96], ["N", 6.34, 9.54, 3.41], ["N", 6.35, 5.38, 3.99], ["N", 12.2, 8.59, 8.79], ["N", 4.31, 7.08, 1.26], ["N", 1.82, 1.78, 3.12], ["N", 12.15, 9.95, 4.97], ["N", 1.42, 3.59, 7.03], ["N", 2.29, 9.17, 0.65], ["N", 11.15, 0.49, 10.77], ["N", 8.59, 9.77, 5.26], ["N", 6.22, 10.06, 9.63], ["N", 6.12, 2.34, 8.31], ["N", 1.38, 6.5, 1.65], ["N", 0.22, 5.92, 4.2], ["N", 0.05, 2.72, 1.56], ["N", 6.32, 1.28, 3.16], ["N", 5.25, 3.58, 6.02], ["N", 5.77, 12.14, 6.01], ["N", 6.42, 0.48, 10.58], ["N", 11.3, 8.03, 11.6], ["N", 12.14, 5.64, 11.69], ["N", 2.56, 8.78, 4.41], ["N", 10.88, 2.67, 7.66], ["N", 5.52, 9.75, 0.27], ["N", 9.75, 10.52, 1.66], ["N", 8.68, 2.27, 5.7], ["N", 10.73, 0.08, 3.64], ["N", 10.13, 4.21, 4.26], ["N", 10.54, 5.2, 9.36], ["N", 8.37, 12.16, 8.28], ["N", 9.17, 9.82, 9.13], ["N", 4.96, 7.46, 10.61], ["N", 3.19, 11.73, 4.38], ["N", 3.43, 2.99, 9.18], ["Ti", 5.68, 5.55, 5.9], ["Ti", 3.27, 3.1, 3.2], ["Ti", 1.99, 2.08, 10.32], ["Ti", 2.12, 2.68, 1.02], ["Ti", 9.98, 2.01, 4.09], ["Ti", 11.66, 11.99, 5.43], ["Ti", 10.42, 6.4, 0.14], ["Ti", 8.44, 9.56, 3.14], ["Ti", 6.64, 10.39, 5.29], ["Ti", 0.91, 10.69, 0.94], ["Ti", 8.18, 5.01, 4.68], ["Ti", 0.1, 9.86, 7.07], ["Ti", 3.94, 8.31, 12.09], ["Ti", 10.46, 9.0, 5.19], ["Ti", 12.09, 3.72, 3.58], ["Ti", 5.3, 11.24, 11.2], ["Ti", 12.3, 1.0, 2.71], ["Ti", 8.22, 7.84, 5.94], ["Ti", 0.74, 7.91, 4.91], ["Ti", 5.87, 8.39, 1.7], ["Ti", 11.75, 6.76, 9.98], ["Ti", 7.32, 0.96, 4.95], ["Ti", 2.48, 1.95, 7.69], ["Ti", 7.88, 11.09, 10.08], ["Ti", 9.59, 1.75, 11.17], ["Ti", 1.85, 8.97, 9.03], ["Ti", 2.31, 4.64, 8.52], ["Ti", 2.86, 9.11, 6.55], ["Ti", 10.04, 3.74, 6.19], ["Ti", 9.4, 3.58, 8.88], ["Ti", 0.05, 2.28, 6.33], ["Ti", 8.75, 6.2, 10.03], ["Ti", 10.35, 6.01, 7.5], ["Ti", 0.86, 5.19, 5.94], ["Ti", 6.15, 11.34, 7.94], ["Ti", 5.78, 3.27, 4.07], ["Ti", 7.46, 8.65, 8.52], ["Ti", 3.82, 10.55, 1.17], ["Ti", 3.25, 3.93, 5.78], ["Ti", 5.66, 6.03, 12.06], ["Ti", 0.21, 4.73, 1.09], ["Ti", 4.8, 1.49, 9.57], ["Ti", 10.88, 4.16, 11.06], ["Ti", 6.57, 11.47, 2.51], ["Ti", 6.07, 2.29, 11.71], ["Ti", 3.77, 11.5, 6.36], ["Ti", 9.44, 0.13, 2.05], ["Ti", 12.11, 4.21, 8.35], ["Ti", 11.67, 1.68, 9.21], ["Ti", 11.35, 10.52, 3.04], ["Ti", 3.11, 6.64, 10.22], ["Ti", 9.18, 11.59, 4.62], ["Ti", 3.13, 11.65, 9.02], ["Ti", 4.82, 3.94, 8.03], ["Ti", 1.92, 5.53, 3.34], ["Ti", 5.6, 6.36, 9.09], ["Ti", 7.58, 2.27, 1.96], ["Ti", 7.21, 3.1, 6.77], ["Ti", 12.31, 1.52, 12.14], ["Ti", 5.04, 1.61, 6.59], ["Ti", 4.7, 5.89, 2.87], ["Ti", 8.85, 10.59, 7.13], ["Ti", 11.96, 7.0, 2.59], ["Ti", 2.07, 1.01, 4.98], ["Ti", 2.67, 0.12, 2.49], ["Ti", 4.92, 1.29, 1.59], ["Ti", 4.31, 9.81, 3.95], ["Ti", 10.28, 8.49, 8.19], ["Ti", 10.59, 11.45, 12.18], ["Ti", 7.61, 1.36, 9.21], ["Ti", 12.0, 9.52, 10.57], ["Ti", 4.89, 0.34, 4.2], ["Ti", 10.61, 8.9, 0.97], ["Ti", 9.4, 8.77, 10.9], ["Ti", 9.63, 1.11, 7.14], ["Ti", 4.58, 9.03, 9.14], ["Ti", 10.34, 11.62, 9.28], ["Ti", 2.64, 8.1, 2.33], ["Ti", 6.52, 8.62, 11.12], ["Ti", 1.62, 10.53, 4.44], ["Ti", 10.72, 6.13, 4.85], ["Ti", 8.04, 10.23, 0.5], ["Ti", 0.94, 7.51, 12.31], ["Ti", 1.37, 4.64, 11.04], ["W", 3.41, 6.67, 7.41], ["W", 5.41, 8.35, 6.59], ["W", 9.72, 4.78, 2.36], ["W", 6.45, 7.55, 4.14], ["W", 10.36, 2.67, 1.22], ["W", 9.19, 7.17, 2.98], ["W", 7.7, 0.38, 12.26], ["W", 3.5, 7.04, 4.9], ["W", 5.09, 3.82, 1.22], ["W", 0.62, 7.11, 7.54], ["W", 7.64, 5.51, 7.63], ["W", 7.18, 5.23, 2.08], ["W", 3.0, 5.51, 0.66], ["W", 8.09, 7.32, 0.62], ["W", 8.22, 4.2, 12.1], ["W", 4.0, 3.99, 10.91], ["W", 1.03, 12.26, 7.47], ["W", 0.68, 11.91, 10.31], ["W", 2.88, 0.26, 11.97], ["W", 2.38, 10.15, 11.12], ["W", 6.81, 3.97, 9.76]]}, "run_times": ["melting and quenching, on the learned potential PET-MAD-XS, 3 runs (140 atoms): 1,528 to 1,596 s each on 4 vCPUs (AMD EPYC).", "relaxations with the learned potential PET-MAD, and not DFT, 3 runs (140 atoms): 18 to 19 s each on 4 vCPUs (Intel Xeon).", "PBEsol relaxation, in VASP, 3 runs (140 atoms): 3,285 to 4,022 s each on 32 vCPUs (AMD EPYC, Intel Xeon).", "r²SCAN single point with optical matrix elements, in VASP, 3 runs (140 atoms): 1,299 to 2,201 s each on 32 vCPUs (AMD EPYC, Intel Xeon).", "PBEsol single point with optical matrix elements, in VASP, 3 runs (140 atoms): 1,001 to 1,478 s each on 32 vCPUs (AMD EPYC, Intel Xeon).", "LDA single point with optical matrix elements, in VASP, 3 runs (140 atoms): 1,002 to 1,367 s each on 32 vCPUs (AMD EPYC, Intel Xeon)."]}